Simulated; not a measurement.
{"material": "amorphous LaAlO₃", "defect": "interstitial F", "method": "These results are calculated by density functional theory, in the hybrid HSE06 unless a key names another functional. The film is modelled by 6 periodic cells, with no surface, which were chosen from 8 for a low energy and a wide gap. First the learned potential PET-MAD-S 1.6 quenched them from the melt at about 60 K/ps, with springs to keep hot anions from pairing. r²SCAN then aged each by keeping whichever of over 100 local disturbances lowered it, and r²SCAN+rVV10 relaxed it to zero stress. Plain r²SCAN then relaxed its atoms once more. Each site is a random hollow of a cell. The film only relaxes about the defect, and isn't melted or annealed with it, so an impurity that was there during growth may be bonded otherwise. The search can move the defect by a bond or more, and to another place at each charge. Our plane-wave PAW DFT code relaxed each charge at fixed volume and spin, first in r²SCAN (500 eV) from distorted starts and from the neighbouring charges' structures, and then in HSE06 (450 eV) from the best of those, at the k-point (¼, ¼, ¼), with Γ too for the band edges. Spin–orbit coupling and zero-point motion are left out. Charged cells have Kumagai and Oba's correction, and vertical levels that of Gake et al., both in our own code, with the film's dielectric constants from perturbation theory in r²SCAN, at Γ in one to three of its cells.", "known_error": "In our tests, mostly on vacancies, H and main-group guests in oxides and nitrides, a site's thermodynamic level in HSE06 moved by 0.05 eV in VASP at the same structures (root mean square), by 0.2 in a cell four times as large, and by 0.2 with 60% more starts, which moved a mean of six sites by 0.1. Most hardly moved, and a few by 1 eV or more. Those starts moved HSE06's vertical levels by 0.4 eV, and formation energies in both HSE06 and r²SCAN by 0.2, apart from two sites in Si₃N₄. Where we compared them, HSE06's gaps of such cells lay from about 1.5 eV under measured ones (SiO₂ and AlN) to about 1 over (Nb₂O₅), so whether a level near an edge is in a real film's gap isn't settled.", "check_against_measurements": "In HSE06, eleven vertical levels in amorphous oxides were 0.9 eV from measured absorption, photoemission and detrapping energies (root mean square), which misses our bar of 0.6, though an absorption also has the attraction that these leave out. The error in a change was 1.2 eV, against 2.1 for predicting none. HSE06's thermodynamic levels in two silicate glasses failed against redox potentials in melts: under 80% of pairs were in order, and changes were worse than predicting none. A melt compensates each charge and these cells don't, and the errors follow the defect's charge, by about 1 eV for each unit.", "definitions": "A level is the Fermi level at which two relaxed charges are equal in energy, whatever barrier lies between them. A vertical level keeps the atoms of its first charge, and has no attraction between electron and hole. Each method's edges are its own highest filled and lowest empty levels of the same cell with nothing added. They can be tail states, and they and the film's own traps can lie on the miscoordinated atoms that a fast quench leaves. U is the level at which a charge gains an electron less that at which it loses one. It is given only at sites where every carrier is on or beside the defect, so its mean needn't be the difference of the mean levels. A carrier counts as spread if under about half of it lies in a sphere of 15 atoms' volume. So small a cell can't hold a shallow, hydrogen-like state. A state with no unpaired electron is spin-restricted. Each method has its own state of each charge, which is the lowest that it found, except that one with a spread carrier has to be 0.7 eV lower to count, and one with a carrier trapped elsewhere 0.5 eV. Charges that weren't tried can be lower, as the film itself can trap further carriers. A bond is any contact within 0.45 Å of the covalent radii's sum that no third atom bridges at over 80°. Formation energies have the Fermi level at the method's own valence edge, and exchange atoms with F₂ molecules. They leave out what the glass itself gained, where undoing the defect shows a gain. An atom's spin or share is that in its Voronoi cell.", "charges_tried": ["0", "−1"], "site": "6 of 6", "place_angstrom": [2.81, 1.61, 5.41], "the_host_cells_atoms_by_number_of_bonds_in_r2scan": {"Al": {"4": 16, "5": 5}, "La": {"6": 9, "7": 7, "8": 5}, "O": {"3": 21, "4": 41, "5": 1}}, "structure_before_relaxing_made_from_the_r2scan_host": {"lattice_angstrom": [[11.279, -0.109, -0.594], [-0.114, 11.239, 0.121], [-0.589, 0.108, 11.997]], "positions_angstrom": {"Al1": [9.94, 8.57, 10.46], "Al2": [1.31, 3.86, 5.98], "Al3": [10.45, 3.43, 3.3], "Al4": [5.85, 9.24, 1.19], "Al5": [0.14, 8.69, 5.21], "Al6": [9.59, 3.07, 6.33], "Al7": [3.1, 6.09, 8.29], "Al8": [7.46, 5.96, 12.18], "Al9": [9.51, 1.26, 1.74], "Al10": [6.97, 2.63, 9.95], "Al11": [7.73, 1.95, 4.01], "Al12": [1.02, 6.56, 10.64], "Al13": [4.09, 8.03, -1.28], "Al14": [3.2, 5.83, 5.51], "Al15": [5.57, 4.39, 4.13], "Al16": [6.9, 6.48, 2.33], "Al17": [8.65, 10.23, 0.07], "Al18": [3.39, 0.26, 1.31], "Al19": [0.38, 6.06, 7.49], "Al20": [2.9, 1.43, 7.67], "Al21": [5.07, 5.32, 10.15], "La22": [3.29, 6.24, 1.86], "La23": [3.0, 9.24, 7.44], "La24": [2.47, 3.36, 10.62], "La25": [6.49, 8.39, 9.4], "La26": [5.67, 3.47, 7.23], "La27": [9.36, 8.52, 7.25], "La28": [5.06, 0.09, 10.19], "La29": [9.08, 5.77, 5.07], "La30": [-0.38, 6.76, 2.0], "La31": [3.41, 9.26, 3.7], "La32": [6.19, -0.03, 6.46], "La33": [8.96, 0.56, 8.91], "La34": [5.91, 2.95, 1.12], "La35": [8.55, 9.72, 3.63], "La36": [10.47, 3.39, 11.4], "La37": [0.28, 0.66, 5.88], "La38": [0.44, 10.24, 2.09], "La39": [1.14, 11.13, 10.22], "La40": [2.35, 2.95, 2.93], "La41": [5.87, 7.34, 5.69], "La42": [8.49, 5.42, 9.06], "O43": [10.05, 6.24, 7.57], "O44": [7.8, 10.11, 7.71], "O45": [4.28, 4.52, 11.52], "O46": [10.02, 9.05, 0.05], "O47": [1.57, 4.68, 1.62], "O48": [5.45, 8.87, -0.49], "O49": [0.56, 2.77, 4.67], "O50": [4.42, 1.54, 6.82], "O51": [6.34, 4.17, 9.41], "O52": [10.55, 2.68, 1.72], "O53": [10.29, 0.15, 2.89], "O54": [5.69, 7.78, 2.22], "O55": [6.78, 5.72, 3.92], "O56": [6.08, 1.93, 11.24], "O57": [4.24, 6.98, 9.54], "O58": [7.68, 0.33, 4.65], "O59": [6.68, 1.51, 8.58], "O60": [2.32, 4.55, 4.65], "O61": [10.34, 9.75, 5.46], "O62": [2.46, 0.36, 2.83], "O63": [4.8, 9.48, 5.58], "O64": [2.11, 10.65, 0.44], "O65": [2.74, 9.44, 9.84], "O66": [7.03, 6.85, 7.61], "O67": [8.15, 7.94, 5.11], "O68": [3.2, 1.43, 9.42], "O69": [1.76, 11.21, 7.68], "O70": [3.74, 1.91, 0.81], "O71": [6.9, 5.05, 1.28], "O72": [7.93, 1.84, 2.27], "O73": [5.0, 10.03, 8.38], "O74": [-0.17, 7.5, 11.46], "O75": [1.76, 8.05, 2.31], "O76": [3.71, 7.02, 6.89], "O77": [9.73, 0.44, 0.22], "O78": [6.35, 2.88, 4.53], "O79": [10.95, 4.28, 6.1], "O80": [9.6, 5.23, -0.3], "O81": [10.29, 5.15, 3.21], "O82": [9.19, 2.9, 4.52], "O83": [7.48, 9.91, 1.35], "O84": [4.47, 4.18, 2.79], "O85": [6.51, 6.32, 10.75], "O86": [10.36, 9.87, 9.31], "O87": [1.48, 6.78, 8.87], "O88": [7.29, 10.44, 10.52], "O89": [0.49, 1.96, 10.84], "O90": [10.61, 8.47, 3.05], "O91": [1.66, 9.57, 5.23], "O92": [8.7, 2.83, 9.94], "O93": [10.01, 1.5, 6.92], "O94": [2.48, 7.03, 11.57], "O95": [4.65, 10.42, 1.75], "O96": [8.7, 7.77, 9.56], "O97": [3.88, 4.6, 8.82], "O98": [0.07, 7.25, 6.17], "O99": [4.83, 4.97, 5.63], "O100": [0.63, 4.86, 10.64], "O101": [8.22, 4.0, 6.88], "O102": [8.39, 7.03, 1.53], "O103": [3.68, 6.97, 4.21], "O104": [1.99, 5.31, 6.94], "O105": [1.78, 2.51, 6.96], "F106": [2.81, 1.61, 5.41]}}, "gap_in_hse06_ev": 5.2, "gap_in_r2scan_ev": 4.15, "levels": [{"charges": "0/−1", "above_valence_edge_in_hse06_ev": 1.01, "below_conduction_edge_in_hse06_ev": 4.19, "above_valence_edge_in_r2scan_ev": 0.27, "notes_on_hse06": ["Here a carrier lies mainly on the film's atoms beyond the defect's first neighbours at charge 0, in a trap that the film has anyway or that the defect made."]}], "states_in_hse06": [{"charge": "0", "unpaired_electrons": 1, "carriers": "some trapped elsewhere in the film", "lowest_of_the_charges_tried_at_fermi_levels": "below 1.01 eV", "formation_energy_in_hse06_ev": -2.03, "formation_energy_in_r2scan_ev": -2.12, "bonds_of_the_added_F": "La at 2.48, La at 2.59, La at 2.63, La at 3.03 Å", "atoms_with_most_spin": [{"atom": "O75", "spin": 0.94, "from_the_added_atom_angstrom": 4.0, "bonds": "La at 2.58, La at 2.67, La at 2.67, La at 2.83 Å"}], "other_minima": [{"uncorrected_energy_over_this_in_hse06_ev": 0.34, "unpaired_electrons": 1}], "unpaired_electrons_tried_in_either_method": [1], "starts": {"HSE06": 3, "r²SCAN": 30}, "largest_force_ev_per_angstrom": 0.018, "relaxed_positions_of_atoms_that_moved_over_0.15_angstrom": {"Al4": [5.88, 8.98, 1.17], "Al8": [7.42, 5.77, 12.14], "Al9": [9.33, 1.3, 1.78], "Al16": [6.88, 6.24, 2.27], "Al18": [3.81, 0.18, 1.22], "Al20": [2.88, 1.38, 7.52], "La22": [3.38, 5.98, 1.79], "La24": [2.47, 3.34, 10.41], "La28": [5.14, 0.22, 10.17], "La30": [-0.62, 6.83, 1.94], "La34": [5.79, 2.73, 1.09], "La35": [8.47, 9.78, 3.76], "La38": [0.19, 10.41, 2.21], "La39": [1.36, 11.18, 10.58], "La40": [2.47, 2.81, 3.16], "O47": [1.84, 4.26, 1.5], "O52": [10.34, 2.73, 1.68], "O53": [10.1, 0.24, 3.0], "O54": [5.63, 7.43, 2.01], "O56": [6.33, 1.95, 11.28], "O62": [2.17, -0.41, 0.91], "O63": [4.93, 9.42, 5.48], "O64": [4.12, 12.2, -0.15], "O68": [3.15, 1.44, 9.23], "O69": [1.76, 11.17, 7.52], "O70": [4.1, 1.44, 2.35], "O71": [6.97, 4.79, 1.26], "O72": [7.75, 1.8, 2.34], "O75": [1.67, 7.99, 2.19], "O77": [9.68, 0.33, 0.38], "O78": [6.34, 2.9, 4.71], "O83": [7.47, 9.73, 1.41], "O86": [10.51, 9.99, 9.5], "O91": [1.73, 9.23, 5.32], "O95": [4.63, 10.01, 1.85], "O98": [-0.08, 7.19, 6.19], "O102": [8.32, 6.88, 1.45], "F106": [1.72, 0.4, 3.71]}}, {"charge": "−1", "unpaired_electrons": 0, "lowest_of_the_charges_tried_at_fermi_levels": "above 1.01 eV", "formation_energy_in_hse06_ev": -1.02, "formation_energy_in_r2scan_ev": -1.85, "correction_included_in_hse06_ev": 0.03, "bonds_of_the_added_F": "La at 2.48, La at 2.59, La at 2.61, La at 3.08 Å", "other_minima": [{"uncorrected_energy_over_this_in_hse06_ev": 0.28, "unpaired_electrons": 0}], "unpaired_electrons_tried_in_either_method": [0], "starts": {"HSE06": 2, "r²SCAN": 14}, "largest_force_ev_per_angstrom": 0.01, "relaxed_positions_of_atoms_that_moved_over_0.15_angstrom": {"Al4": [5.86, 8.99, 1.18], "Al8": [7.48, 5.8, 12.16], "Al9": [9.34, 1.29, 1.79], "Al16": [6.88, 6.25, 2.26], "Al18": [3.81, 0.17, 1.24], "La24": [2.47, 3.35, 10.39], "La28": [5.15, 0.22, 10.17], "La31": [3.26, 9.09, 3.72], "La34": [5.79, 2.76, 1.09], "La35": [8.45, 9.78, 3.74], "La38": [0.2, 10.37, 2.22], "La39": [1.37, 11.17, 10.61], "La40": [2.45, 2.85, 3.13], "O45": [4.25, 4.38, 11.45], "O47": [1.73, 4.33, 1.53], "O52": [10.34, 2.72, 1.69], "O53": [10.1, 0.23, 3.0], "O54": [5.62, 7.44, 2.0], "O56": [6.34, 1.95, 11.28], "O62": [2.18, -0.42, 0.94], "O64": [4.13, 12.15, -0.15], "O68": [3.16, 1.44, 9.24], "O70": [4.08, 1.49, 2.32], "O71": [7.0, 4.8, 1.25], "O72": [7.75, 1.79, 2.33], "O75": [1.67, 7.82, 2.38], "O77": [9.69, 0.32, 0.39], "O78": [6.33, 2.92, 4.68], "O83": [7.45, 9.74, 1.4], "O86": [10.5, 10.01, 9.51], "O91": [1.66, 9.3, 5.34], "O95": [4.63, 10.02, 1.9], "O98": [-0.1, 7.2, 6.18], "O102": [8.34, 6.89, 1.49], "F106": [1.7, 0.43, 3.7]}}]}